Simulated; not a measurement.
{"formula": "LiTaO3", "space_group": "Pnma", "property": "effective masses", "method": {"name": "r²SCAN without spin–orbit coupling or phonons, as the bare bands' conductivity masses, averaged over each edge's carriers at 300 K", "program": "The DFT code and BoltzTraP2 26.3.1"}, "notes": ["A carrier's mass is the harmonic mean over directions.", "The distance to the next band is the least at one k-point, among the states within 0.1 eV of the edge.", "The remaining notes are on the crystal's structure and ground state.", "In a wide-gap oxide of Ti, V, Nb, Ta, Mo or W, the gap in r²SCAN is typically 0 to 15% below the measured edge of absorption, by our tests."], "caution": "Some of these results are doubtful; see the notes after them.", "structure": {"cell": {"a": 5.076, "b": 8.498, "c": 4.701}, "sites": [["Li", "4a", 0, 0, 0], ["Ta", "4c", 0.0565, 0.25, 0.4431], ["O", "4c", 0.3918, 0.25, 0.6924], ["O", "8d", 0.2022, 0.6023, 0.7068]], "relaxed_in": "r²SCAN", "starting_structure": "a calculated one from the Materials Project"}, "values": {"electron_mass_mₑ": 1.1, "electron_masses_by_direction_mₑ": {"along b": 0.82, "along c": 1.3, "along a": 1.4}, "electron_density_of_states_mass_mₑ": 1.1, "effective_density_of_conduction_states_at_300_K_per_cm3": 3e+19, "conduction_bottom_at": "Γ", "distance_to_the_next_conduction_band_eV": 0.56, "hole_mass_mₑ": 3.0, "hole_masses_by_direction_mₑ": {"along a": 1.4, "along c": 4.5, "along b": 13}, "hole_density_of_states_mass_mₑ": 4.2, "effective_density_of_valence_states_at_300_K_per_cm3": 2.1e+20, "valence_top_at": "Γ", "distance_to_the_next_valence_band_eV": 0.0}, "ground_state": {"method": "r²SCAN", "program": "dft", "energy_above_hull_meV_per_atom": 111, "magnetic_order": "none"}, "notes_on_the_results": {"notes": ["The remaining notes are on the crystal's structure and ground state.", "The crystal lies 111 meV per atom above another structure of this formula, a measured one (COD 2101846) in space group R3c."], "on_the_method": {"known_error": "We have no test on bands as narrow as its holes', whose masses depend strongly on the functional, and whose real carriers often hop as small polarons, while in our tests the electrons' masses of 12 semiconductors were 8% off HSE06's."}}, "run_times": {"this_property": ["r²SCAN single point with band energies, 5 runs (20 atoms, 48 k-points): from 5 s (bands at 60 k-points) to 20 s (bands at 320 k-points) on 16 vCPUs, summing to 66 s.", "BoltzTraP2, band interpolation and Boltzmann transport (20 atoms, 6 bands, 379 irreducible k-points): 5 s on 4 vCPUs (Intel Xeon).", "Together these used 18 vCPU-minutes."]}}